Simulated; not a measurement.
{"formula": "Cs2Re2S5", "space_group": "R-3c", "property": "electric field gradients and quadrupole couplings", "method": {"name": "r²SCAN+rVV10", "program": "dft", "known_error": "In our tests on 74 crystals, 83 quadrupole couplings of various elements lay typically 10% from the measured ones, and within 25% four times in five, though small ones can be far off."}, "notes": ["The gradients are for atoms at rest. Vzz is the tensor's principal value of largest size. A coupling is the size of eQVzz/h, for the isotope's tabulated quadrupole moment Q (Stone, IAEA, INDC(NDS)-0833, 2021). A site's number counts its element's sites in the structure's order. The gradients are calculated with harder PAW data than usual, which can change the gradients at elements other than Re by about a tenth.", "Spin–orbit coupling is left out, which can move the gradients at and beside Re. In our tests it moved some heavy elements' by next to nothing, and Bi's in Bi₂Se₃ by over half.", "The remaining notes are on the crystal's structure and ground state.", "The gap in r²SCAN+rVV10 is typically 20 to 30% too narrow, by our tests."], "caution": "Some of these results are doubtful; see the notes after them.", "structure": {"cell": {"a": 13.795, "c": 28.191}, "sites": [["Cs", "36f", 0.0274, 0.2085, 0.1784], ["Re", "36f", 0.0115, 0.1145, 0.5377], ["S", "6a", 0, 0, 0.25], ["S", "12c", 0, 0, 0.104], ["S", "36f", 0.0213, 0.212, 0.4651], ["S", "36f", 0.0174, 0.2505, 0.5953]], "relaxed_in": "r²SCAN+rVV10", "starting_structure": "a measured one from the Crystallography Open Database"}, "values": {"sites": {"Cs": {"Vzz_1e21_V_per_m2": 9.29, "asymmetry": 0.78, "isotope": "133Cs", "quadrupole_coupling_size_MHz": 0.77, "highest_NQR_line_MHz": 0.154}, "Re": {"Vzz_1e21_V_per_m2": -10.8, "asymmetry": 0.04, "Vzz_axis": "towards a neighbouring S", "isotope": "187Re", "quadrupole_coupling_size_MHz": 506, "highest_NQR_line_MHz": 152}, "S1": {"Vzz_1e21_V_per_m2": -1.6, "asymmetry": 0.0, "isotope": "33S", "quadrupole_coupling_size_MHz": 2.68, "highest_NQR_line_MHz": 1.34}, "S2": {"Vzz_1e21_V_per_m2": -0.036, "asymmetry": 0.0, "isotope": "33S", "quadrupole_coupling_size_MHz": 0.061, "highest_NQR_line_MHz": 0.031}, "S3": {"Vzz_1e21_V_per_m2": 1.12, "asymmetry": 0.86, "isotope": "33S", "quadrupole_coupling_size_MHz": 1.88, "highest_NQR_line_MHz": 1.05}, "S4": {"Vzz_1e21_V_per_m2": 23.9, "asymmetry": 0.64, "isotope": "33S", "quadrupole_coupling_size_MHz": 40.2, "highest_NQR_line_MHz": 21.4}}}, "ground_state": {"method": "r²SCAN+rVV10", "program": "dft", "energy_above_hull_meV_per_atom": 16, "magnetic_order": "none"}, "notes_on_the_results": {"notes": ["Among the atoms of Re, Vzz lies along 6 different directions.", "By Löwdin's projections, Re's d orbitals hold 5.82 electrons, and dxy + dx²−y² − (dxz + dyz)/2 − dz² is −0.03, with z along the axis of Vzz. These counts move charge from anions to cations, so they compare only between sites with like neighbours, and to about 0.03 electron. A positive imbalance makes Vzz more positive, but uneven p orbitals, which aren't counted, often outweigh it.", "Where the asymmetry is near 1, Vzz's sign and axis say little.", "The remaining notes are on the crystal's structure and ground state.", "The crystal's relaxation moved far from the starting structure."]}, "run_times": {"this_property": ["r²SCAN+rVV10 single point with electric field gradients (54 atoms, 3×3×3 k-mesh, 800 eV cutoff): 3.1 min on 16 vCPUs (AMD EPYC).", "r²SCAN+rVV10 single point (54 atoms, 3×3×3 k-mesh): 50 s on 16 vCPUs (AMD EPYC).", "Together these used 64 vCPU-minutes."]}}